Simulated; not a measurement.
{"conductor": "MoP (WC type)", "space_group": "P-6m2 (187)", "shape": "a free-standing wire along [10-10]", "atoms_in_the_bare_cut's_repeat": "Mo6P6", "nominal_diameter_nm_at_r²SCAN's_lattice": 0.63, "series": ["The wires of MoP (WC type) along [10-10]"], "about": "The ballistic conductance counts the channels that are open along the current, with the atoms at rest. It's the most that this perfect periodic structure could pass, with ideal contacts, and isn't a resistivity: a real line conducts far less once it's longer than a mean free path, and roughness can scatter its surface's states most.", "method": "Plane-wave PAW DFT in VASP, in r²SCAN, PBEsol, RPBE and PBEsol+SOC, at 450 eV, with the datasets P and Mo_pv, about 11 Å of vacuum and no dipole correction. The structure is r²SCAN's, and in PBEsol and RPBE it's scaled evenly to that method's own bulk volume, without being relaxed again. PBEsol+SOC adds spin–orbit coupling to PBEsol's converged potential, without further self-consistency. The self-consistent run, which gives the work function, has a Gaussian smearing of 0.06 eV, and k-points that span 60 Å or more. In its fixed potential we took the bands and their slopes at 54 k-points in r²SCAN, on a mesh that is 7 times as fine near the Fermi level. Our own script then continued each level linearly across its cell of that mesh, found the chemical potential at 300 K, and averaged the number of open channels over the electrons' energies. The bulk's values are calculated likewise, along the same direction. The nominal diameter and cross-section are those of a cylinder that holds the conductor's atoms at the bulk's mean volume for an atom. The excess energy is at 0 K, over as much of the bulk crystal as its atoms make. 1 fΩ m² is 10⁻¹⁵ Ω m², and one quantum is 77.5 µS.", "structure_found_by": "Of the round cuts of about this diameter through the crystal, we took the one that breaks the fewest bonds for its girth and keeps near the formula, by a count of bonds and not by DFT. It keeps r²SCAN's bulk lattice along its axis, in the shortest repeat. PBEsol relaxed all its atoms, both as cut and from a shaken start with no symmetry. The shaken one ended no lower, to within 5 meV, so r²SCAN then relaxed the other. Longer repeats and other packings weren't searched, so it needn't be the lowest form, and a real wire might reconstruct or break up. r²SCAN's relaxation has 0.1 eV of smearing, and k-points that span 40 Å or more. With those it also tried a start with parallel moments and one with mixed signs. No moment of 0.1 μB stayed that lowers the cell by 3 meV, so the final runs start with no spin. r²SCAN was also searched again with its final run's settings, from parallel and mixed moments, and the lowest settled state is taken if it's over 3 meV lower, in that method alone and with no further relaxation.", "tests": "Our sums gave free electrons' exact conductance within 1% in one, two and three dimensions, but they can miscount at a node or a small gap, usually upwards, unless the mesh there is very fine. Several metals' bulk conductances are within about 1% of those that a second code, our DFT code, gave by another method, and CoSi's and CuAl2's within 3%. A finer mesh moved most tested bulks' by at most about 1%. In six wires, of Cu, Ru, Mo, NiAl, CoSi and NbAs, a cutoff of 600 eV, 5 Å more vacuum or denser k-points in the self-consistent run moved r²SCAN's conductance by at most 1.3%, its excess energy by 0.2% and its work function by 0.09 eV (2%). Two other settings matter more. ", "lab_check": "The conductance hasn't been checked against measurements. The work functions missed our check, on 24 clean faces of ten elements, in films of 1.5 nm or more, against Derry, Kern and Worth's recommended values (as arXiv:1902.07811 quotes them). On average r²SCAN's were 0.28 eV (5.9%) off, PBEsol's 0.20 eV (4.2%) and RPBE's 0.41 eV (8.7%), mostly too low, where our mark was 5%. Their changes between faces were 38 to 43% off, against a mark of 35%, though about 89% had the right sign.", "doubts": ["Some of these results are doubtful; see the notes after them."], "results": {"r²SCAN": {"ballistic_conductance_along": {"[10-10]": {"in_quanta_of_2e2_over_h": 1.96, "per_area_of_the_cross_section_per_fOhm_m2": 0.491, "the_bulk's_per_fOhm_m2": 0.593, "over_the_bulk's": 0.827, "quanta_with_the_chemical_potential_shifted_by_eV": {"-0.2": 2.0, "-0.1": 2.0, "+0.1": 1.69, "+0.2": 1.0}, "conductivity_over_the_bulk's_if_all_states_had_one_lifetime": 0.534}}, "density_of_states_at_the_chemical_potential_per_eV_and_atom_of_the_conductor": 0.326, "the_bulk's_density_of_states": 0.369, "work_function_eV": 4.46, "excess_energy_eV_per_atom": 1.267, "excess_energy_per_nominal_surface_J_m2": 2.21}, "PBEsol": {"lengths_scaled_by": 0.993, "ballistic_conductance_along": {"[10-10]": {"in_quanta_of_2e2_over_h": 1.99, "per_area_of_the_cross_section_per_fOhm_m2": 0.506, "the_bulk's_per_fOhm_m2": 0.62, "over_the_bulk's": 0.817, "quanta_with_the_chemical_potential_shifted_by_eV": {"-0.2": 1.99, "-0.1": 2.0, "+0.1": 1.49, "+0.2": 0.924}, "conductivity_over_the_bulk's_if_all_states_had_one_lifetime": 0.49}}, "density_of_states_at_the_chemical_potential_per_eV_and_atom_of_the_conductor": 0.406, "the_bulk's_density_of_states": 0.384, "work_function_eV": 4.46, "excess_energy_eV_per_atom": 1.386, "excess_energy_per_nominal_surface_J_m2": 2.45}, "RPBE": {"lengths_scaled_by": 1.0061, "ballistic_conductance_along": {"[10-10]": {"in_quanta_of_2e2_over_h": 1.99, "per_area_of_the_cross_section_per_fOhm_m2": 0.493, "the_bulk's_per_fOhm_m2": 0.597, "over_the_bulk's": 0.826, "quanta_with_the_chemical_potential_shifted_by_eV": {"-0.2": 1.99, "-0.1": 2.0, "+0.1": 1.52, "+0.2": 0.807}, "conductivity_over_the_bulk's_if_all_states_had_one_lifetime": 0.509}}, "density_of_states_at_the_chemical_potential_per_eV_and_atom_of_the_conductor": 0.405, "the_bulk's_density_of_states": 0.408, "work_function_eV": 4.33, "excess_energy_eV_per_atom": 1.077, "excess_energy_per_nominal_surface_J_m2": 1.85}, "PBEsol+SOC": {"lengths_scaled_by": 0.993, "ballistic_conductance_along": {"[10-10]": {"in_quanta_of_2e2_over_h": 1.31, "per_area_of_the_cross_section_per_fOhm_m2": 0.333, "the_bulk's_per_fOhm_m2": 0.619, "over_the_bulk's": 0.537, "quanta_with_the_chemical_potential_shifted_by_eV": {"-0.2": 1.99, "-0.1": 1.95, "+0.1": 1.42, "+0.2": 0.918}, "conductivity_over_the_bulk's_if_all_states_had_one_lifetime": 0.26}}, "gap_eV": 0.03, "density_of_states_at_the_chemical_potential_per_eV_and_atom_of_the_conductor": 0.372, "the_bulk's_density_of_states": 0.385}}, "agreement_on_the_conductance_per_area": {"[10-10]": {"range_across_methods_as_percent_of_their_mean": 38, "it_is": "below the bulk's in every method"}}, "inside_the_wire": {"about": "In r²SCAN. The shares of the conductance along [10-10] weigh each state by its projections on the atoms' spheres, which favour d orbitals.", "a_bond_joins_atoms_of_the_ideal_cut_within_A": 2.94, "percent_of_the_bulk's_bonds_lost": 39, "mean_change_in_a_bond's_length_percent": 0.4, "widest_distance_across_between_nuclei_A": 6.1, "percent_of_atoms_that_lost_a_bond": 92, "percent_of_the_conductance_on_those": 99}, "structure_in_r²SCAN": {"repeat_A": [[5.6048, 0.0, 0.0]], "currents'_directions": {"[10-10]": [1.0, 0.0, 0.0]}, "atoms_A": [["P", 3.788, 4.35, 7.063], ["P", 0.55, 4.35, 9.208], ["Mo", 0.243, 2.941, 7.23], ["Mo", 0.243, 5.759, 7.23], ["P", 0.79, 4.35, 5.318], ["Mo", 2.632, 2.972, 8.587], ["Mo", 2.632, 5.728, 8.587], ["Mo", 2.464, 2.635, 6.151], ["Mo", 2.464, 6.065, 6.151], ["P", 4.117, 4.35, 10.111], ["P", 4.05, 1.294, 7.389], ["P", 4.05, 7.406, 7.389]]}, "notes_on_the_results": {"doubts": ["An atom moved by 0.6 Å from the ideal cut, so this has partly rebuilt itself, and may no longer have the named faces or the crystal's packing.", "In PBEsol+SOC it has a gap, so only thermal carriers conduct, and their number is very unsure, as these functionals usually underestimate gaps. The work function is then counted from within that gap."]}, "run_times": ["r²SCAN relaxation of a bulk crystal, in VASP, 2 runs (2 atoms): 23 to 80 s each on 16 vCPUs (AMD EPYC).", "r²SCAN bands of a bulk crystal, in VASP (2 atoms): 307 s on 16 vCPUs (AMD EPYC).", "PBEsol relaxation of a bulk crystal, in VASP, 2 runs (2 atoms): 12 to 25 s each on 16 vCPUs (AMD EPYC).", "PBEsol bands of a bulk crystal, in VASP (2 atoms): 85 s on 16 vCPUs (Intel Xeon).", "RPBE relaxation of a bulk crystal, in VASP, 2 runs (2 atoms): 9 to 28 s each on 16 vCPUs (AMD EPYC).", "RPBE bands of a bulk crystal, in VASP (2 atoms): 112 s on 16 vCPUs (AMD EPYC).", "PBEsol bands with spin–orbit coupling of a bulk crystal, in VASP (2 atoms): 344 s on 16 vCPUs (AMD EPYC).", "PBEsol relaxation of a wire, in VASP, 2 runs (12 atoms): 233 to 645 s each on 32 vCPUs (AMD EPYC).", "r²SCAN relaxation of a wire, in VASP (12 atoms): 264 s on 32 vCPUs (Intel Xeon).", "r²SCAN single point of a wire, in VASP, 4 runs (12 atoms): 225 to 1,628 s each on 32 vCPUs (AMD EPYC, Intel Xeon).", "r²SCAN bands of a wire, in VASP (12 atoms): 541 s on 32 vCPUs (Intel Xeon).", "r²SCAN single point of a bulk crystal, in VASP (2 atoms): 176 s on 16 vCPUs (Intel Xeon).", "PBEsol bands of a wire, in VASP (12 atoms): 243 s on 32 vCPUs (AMD EPYC).", "PBEsol single point of a bulk crystal, in VASP (2 atoms): 46 s on 16 vCPUs (AMD EPYC).", "RPBE bands of a wire, in VASP (12 atoms): 321 s on 32 vCPUs (AMD EPYC).", "RPBE single point of a bulk crystal, in VASP (2 atoms): 57 s on 16 vCPUs (AMD EPYC).", "PBEsol bands with spin–orbit coupling of a wire, in VASP (12 atoms): 1,489 s on 32 vCPUs (Intel Xeon)."]}